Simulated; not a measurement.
{"subject": "Diffusion of one Ru adatom on Co(0001)", "series": ["Adatoms on Co(0001), in which the adatom changes", "Ru adatoms on metals' close-packed faces, in which the substrate's metal changes"], "substrate": "The cell has Co₆₄ and one adatom, in 10.06 × 10.06 Å at 60°, and is 22.0 Å high. It was cut from the hcp crystal (a = 2.516 Å in RPBE, and r²SCAN+rVV10's c/a of 1.626), with close-packed rows along x, and its lowest 32 atoms are held. In RPBE the slab's moments of over 0.3 μB are all parallel. The clean slab was relaxed in each semilocal method, also from one random shake, which found nothing lower by over 0.02 eV. No other reconstruction was tried, whatever the real face does.", "method": {"RPBE": "Plane-wave PAW in the DFT code, with a cutoff of 420 eV (the middle of a smooth one), 3 × 3 k-points centred on Γ, Gaussian smearing of 0.15 eV extrapolated to zero, and a dipole correction. Spin is collinear, with a free moment. Each site and saddle is converged to 0.03 eV/Å on DFT's own forces, and each saddle's DFT curvature along its path is negative or nearly zero, unless a doubt says otherwise. Forces had an SCF tolerance of 1e-6 eV an atom, which is looser than the default. Each energy had the default, and the program's search for lower electronic states. In a magnetic slab that search keeps the order of the slab's moments.", "r²SCAN+rVV10": "Converged in the same way at its own lattice constant (-2.1%), with a cutoff of 510 eV. Its points began at RPBE's, and it had no search of its own for other sites or paths.", "search": "The learned potential PET-OMat-S v1.0.0, corrected to this case's 12 RPBE points, proposed the structures. From 6 unlike places it found 2 sites and traced 2 paths between sites, and 4 exchanges with one surface atom, of which DFT followed the lowest if it came within about 0.6 eV of the hops. Every energy here is DFT's, but which sites a saddle joins, and the stability of each point in other directions, rest on that corrected potential. An exchange that DFT didn't follow can still end far below the adatom's lowest site.", "left_out": "The energies have no zero-point or thermal part, and no spin–orbit coupling. The cell is neutral, and the surface has no defects but those named."}, "known_errors": ["Against 87 measured barriers on flat faces, mostly of metals, r²SCAN+rVV10's median error is 26% (0.08 eV), more often too high than too low, which misses our mark of 20%. Between cases that share an adatom or a substrate and differ by over 0.1 eV, it has the right order in 169 of 186 pairs, with a mean error of 47% of the mean difference. The measurements have errors too, and those of different laboratories sometimes differ severalfold. On the 67 that all three have, the median errors are 25% in r²SCAN+rVV10, 26% in PBEsol and 19% in RPBE.", "Against 26 measured adsorption energies of metal atoms, nearly all on metals, r²SCAN+rVV10's median error is 26% (0.53 eV; always guessing the measured median gives 15%), and it binds too strongly in 21. That misses our mark of 10%.", "A harder search from other starts, begun on another potential, was made for 24 random cases of this sort. It changed none of 31 barriers by over 0.03 eV, and 2 more had a value in only one of the searches. Rearranged structures are only met by chance, and it met one over 0.1 eV below the usual search's lowest in 1 of those cases. In one its lowest site was 1.6 eV (20%) higher.", "In 15 random cases on flat metals, two more layers with a finer k-mesh and more vacuum changed barriers by a mean of 0.01 eV (2% of their mean size) and at most 0.03 eV, and adsorption energies by a mean of 0.04 eV (1% or less of their mean size) and at most 0.14 eV. In 1 case the larger cell gave no barrier. In one more the two cells' lowest sites were unlike structures, 2.8 eV apart.", "In 11 random cases on flat metals, a wider cell changed barriers by a mean of 0.01 eV (3% of their mean size) and at most 0.07 eV, and adsorption energies by a mean of 0.04 eV (1% of their mean size) and at most 0.11 eV. In one more the two cells' lowest sites were unlike structures, 1.1 eV apart."], "meanings": "An adsorption energy is from the clean slab and the free atom, and is negative where the atom binds. A barrier for hopping is the highest saddle on the lowest route that was found from the adatom's lowest site to a copy of it, less that site's energy. A structure counts as rearranged, and not as a site, if an atom of the slab has left its place, or if the adatom lies over 2 Å below where it would touch the slab from above (by covalent radii).", "energies_eV": {"barrier for hopping, in the easiest direction": {"RPBE": 0.117, "r²SCAN+rVV10": 0.066}, "adsorption energy": {"RPBE": -4.182, "r²SCAN+rVV10": -4.922}}, "rates_per_second": {"about": "At 25, 100, 250 and 400 °C, for crossing one copy of that saddle from the site that its barrier counts from, by transition-state theory with no tunnelling or recrossing. Every method takes RPBE's prefactors, which treat the adatom alone, on a held slab, as a quantum harmonic oscillator. The prefactors haven't been checked against measurements, and an error of 0.1 eV in a barrier changes a rate 49-fold at 25 °C and 5.6-fold at 400 °C.", "hopping, in the easiest direction": {"prefactor": "2.0e12, 2.0e12, 2.0e12, 2.0e12 (from vibrations of 2.6, 2.6 and 5.6 THz at the site, and 3.5 and 5.7 THz across the saddle)", "RPBE": "2.1e10, 5.2e10, 1.5e11, 2.6e11", "r²SCAN+rVV10": "1.5e11, 2.5e11, 4.5e11, 6.3e11"}}, "routes_in_RPBE": {"barrier for hopping, in the easiest direction": "Routes of this height span the whole plane. On the corrected potential one of them has 2 moves, of 1.5 and 1.5 Å, and advances by (1.3, -2.2) Å."}, "sites_and_saddles_in_RPBE": {"lowest site": {"place": "an hcp hollow (above an atom of the second layer)", "nearest_neighbours_A": "3 Co at 2.36", "height_over_the_clean_slab's_outermost_atom_A": 1.84, "most_displaced_atom_of_the_slab": "Co, by 0.07 Å", "adatom's_Bader_charge_e": -0.11, "adatom's_Hirshfeld_moment_muB_along_the_top_layer's": 2.07, "change_in_the_work_function_eV": -0.45, "atoms_around_the_adatom_A": "Ru 0.00 0.00 0.00; Co 0.00 1.52 -1.81; Co 1.32 -0.76 -1.81; Co -1.32 -0.76 -1.81; Co -2.50 1.44 -1.81; Co 2.50 1.44 -1.81; Co 0.00 -2.89 -1.81; Co 0.00 0.00 -3.78"}, "saddle of the hop": {"energy_over_the_lowest_site_eV": 0.117, "place": "a bridge", "nearest_neighbours_A": "2 Co at 2.31, 1 Co at 2.62", "height_over_the_clean_slab's_outermost_atom_A": 1.83, "most_displaced_atom_of_the_slab": "Co, by 0.13 Å", "adatom's_Bader_charge_e": -0.12, "adatom's_Hirshfeld_moment_muB_along_the_top_layer's": 2.08, "change_in_the_work_function_eV": -0.45, "adatom's_rough_share_of_the_motion_along_the_path": 0.92, "atoms_around_the_adatom_A": "Ru 0.00 0.00 0.00; Co 0.81 1.11 -1.86; Co -0.56 -1.26 -1.86; Co -1.72 0.99 -1.70; Co 1.97 -1.14 -1.73; Co -0.51 3.21 -1.82; Co -3.03 -1.16 -1.82; Co 0.75 -0.44 -3.79; Co 3.28 1.02 -1.83; Co 0.75 -3.35 -1.83"}, "other site 1": {"energy_over_the_lowest_site_eV": 0.073, "place": "an fcc hollow (above no atom of the second layer)", "nearest_neighbours_A": "2 Co at 2.37, 1 Co at 2.38", "height_over_the_clean_slab's_outermost_atom_A": 1.86, "most_displaced_atom_of_the_slab": "Co, by 0.06 Å", "adatom's_Bader_charge_e": -0.11, "adatom's_Hirshfeld_moment_muB_along_the_top_layer's": 2.12, "change_in_the_work_function_eV": -0.47, "atoms_around_the_adatom_A": "Ru 0.00 0.00 0.00; Co 0.00 -1.51 -1.84; Co 1.31 0.75 -1.83; Co -1.31 0.75 -1.83; Co 2.51 -1.45 -1.83; Co -2.51 -1.45 -1.83; Co 0.00 2.90 -1.83; Co 1.26 -0.72 -3.82; Co -1.26 -0.72 -3.82; Co 0.00 1.45 -3.82"}}, "clean_surface": {"work_function_eV": {"RPBE": 4.75, "r²SCAN+rVV10": 5.11}, "top_layer's_d_band_centre_from_the_Fermi_level_eV": {"RPBE": {"Co": -1.36}}, "largest_Hirshfeld_moment_of_an_atom_muB": {"RPBE": 1.77, "r²SCAN+rVV10": 1.87}}, "free_atom": {"moment_muB": {"RPBE": 4.0, "r²SCAN+rVV10": 4.0}}, "run_times": ["r²SCAN+rVV10 relaxation of a bulk metal in the DFT code (2 atoms): 14 s on 8 vCPUs (AMD EPYC).", "r²SCAN+rVV10 relaxation of a clean slab (64 atoms): 1,000 s on 16 vCPUs (AMD EPYC).", "RPBE relaxation of a bulk metal in the DFT code (2 atoms): 13 s on 8 vCPUs (AMD EPYC).", "RPBE relaxation of a clean slab, 2 runs (64 atoms): 28 to 134 s each on 16 vCPUs (AMD EPYC).", "search for sites and paths on the learned potential PET-OMat-S v1.0.0 (65 atoms): 229 s on 8 vCPUs (AMD EPYC).", "RPBE single points that steer the search in the DFT code, 3 runs (65 atoms): 46 to 148 s each on 16 vCPUs (AMD EPYC).", "search for sites and paths on the learned potential PET-OMat-S v1.0.0, corrected to the DFT points so far, 4 runs (65 atoms): 46 to 216 s each on 8 vCPUs (AMD EPYC, Intel Xeon).", "RPBE points that settle a minimum, and its search for lower states, in the DFT code, 2 runs (65 atoms): 140 to 159 s each on 16 vCPUs (AMD EPYC).", "RPBE points that settle a saddle, and its search for lower states, in the DFT code (65 atoms): 220 s on 16 vCPUs (AMD EPYC).", "RPBE single point of a clean slab, with the search for lower states, in the DFT code (64 atoms): 142 s on 16 vCPUs (AMD EPYC).", "RPBE states of a free atom in the DFT code (1 atoms): 16 s on 8 vCPUs (AMD EPYC).", "RPBE single points for the adatom's vibrations in the DFT code, 2 runs (65 atoms): 200 to 265 s each on 16 vCPUs (AMD EPYC).", "r²SCAN+rVV10 single point of a clean slab, with the search for lower states, in the DFT code (64 atoms): 250 s on 16 vCPUs (AMD EPYC).", "r²SCAN+rVV10 states of a free atom in the DFT code (1 atoms): 43 s on 8 vCPUs (AMD EPYC).", "r²SCAN+rVV10 points that settle a minimum, and its search for lower states, in the DFT code, 2 runs (65 atoms): 278 to 291 s each on 16 vCPUs (AMD EPYC).", "r²SCAN+rVV10 points that settle a saddle, and its search for lower states, in the DFT code (65 atoms): 460 s on 16 vCPUs (AMD EPYC)."]}